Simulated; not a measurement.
{"material": "amorphous Ge₃₀Ga₂₅Sn₂₅W₂₀ oxide", "nominal_atomic_percent": {"Ga": 8.13, "Ge": 9.76, "O": 67.48, "Sn": 8.13, "W": 6.5}, "how_its_cells_were_made": "The learned potential PET-MAD-S 1.6 cooled 6 melts of about 99 atoms (starting temperature 3400 to 3900 K) at 75 to 85 K/ps, with its pressure corrected to DFT's, to 45% of their starting temperature, and then to 300 K in a few ps. VASP, in r²SCAN+rVV10 without spin, then relaxed each glass's atoms and volume at 0 K. Springs kept the hot anions from pairing. So fast a quench leaves more disorder than a real glass has, and the composition may really crystallise or unmix.", "cells": 6, "density": {"method": "The volume that VASP's r²SCAN+rVV10 gave after the learned potential's quench.", "known_error": "It was 4% from the measured density (root mean square) in 45 oxide glasses and dense films.", "g_per_cm3": 5.21}, "thermal_conductivity": {"method": "Calculated by the harmonic theory of Allen and Feldman, in r²SCAN+rVV10 without spin, by our plane-wave PAW DFT code. That relaxed each cell's atoms again at its volume, to 0.003 eV/Å, and found its force constants by perturbation theory, at 500 eV and Γ. They were interpolated to 4×4×4 wavevectors, with the long-ranged forces of the Born charges. A mode's diffusivity sums its couplings to the others by the heat flux, and we gave that sum's delta function a Gaussian's standard deviation of 1.1 to 1.2 meV, which is four spacings of the lower half of the modes. The modes have Bose–Einstein statistics, and the structure is frozen at every temperature. Anharmonicity, the long free paths of sound waves, any electrons' heat and a film's interfaces are left out.", "known_error": "It usually reads low, and it failed its check on films. For about 55 bulk oxide glasses at room temperature, it gave a median 0.8 of the measured value, and 0.65 to 1.1 for eight in ten. About a quarter of those were measured as diffusivities, which we multiplied by our own heat capacities. For 19 oxide and nitride films the median was 0.8 too, but that range was 0.5 to 1.6, and it predicted the changes between one laboratory's films no better than assuming none. In–Zn and In–Ga–Zn oxides read 0.45 to 0.75, and no oxide of Hf or Zr could be checked. Other temperatures are nearly unchecked, and the cold values can be much lower still, as Si₃N₄'s was at 100 K.", "numerical_tests": "In tests on three to fourteen oxide cells each, other k-points, a higher cutoff or HSE06 moved the value at 300 K by under 2%. Twice the atoms moved Al₂O₃'s by 2%, and SiO₂'s by −1 ± 8%. VASP's force constants, with our own sum, agreed within 3% in two cells.", "at_300_k_w_per_m_k": 0.549, "its_standard_error_over_the_cells": 0.04, "by_cell_at_300_k_w_per_m_k": {"1": 0.549, "2": 0.698, "3": 0.442, "4": 0.512, "5": 0.615, "6": 0.477}, "thermal_diffusivity_at_300_k_mm2_per_s": 0.262, "by_temperature_w_per_m_k": {"100 K": 0.318, "150 K": 0.411, "200 K": 0.473, "250 K": 0.517, "300 K": 0.549, "400 K": 0.591, "500 K": 0.617, "600 K": 0.632}}, "minimum_thermal_conductivity": {"method": "Cahill and Pohl's formula, for comparison, with the speeds of sound from Voigt's averages of VASP's r²SCAN+rVV10 elastic constants. For those a learned potential proposed how the ions follow a strain.", "known_error": "For about 75 oxides and nitrides, the value at 300 K was a median 1.0 times the measured one, and 0.7 to 1.6 for eight in ten. Such cells' Young's moduli average about a fifth under the measured ones, so the speeds are probably a tenth low.", "longitudinal_and_transverse_speeds_km_per_s": [4.07, 2.27], "at_300_k_w_per_m_k": 0.75, "at_high_temperature_w_per_m_k": 0.81}, "thermodynamics": {"method": "Our harmonic sums over the same r²SCAN+rVV10 modes of our DFT code, at constant volume.", "known_error": "They weren't checked against measurements. They leave out anharmonicity, expansion, the glass transition and the configurational entropy.", "heat_capacity_j_per_g_k": {"100 K": 0.174, "150 K": 0.254, "200 K": 0.315, "250 K": 0.363, "300 K": 0.4, "400 K": 0.45, "500 K": 0.48, "600 K": 0.499}, "vibrational_entropy_at_300_k_j_per_k_and_mole_of_atoms": 19.8, "zero_point_energy_mev_per_atom": 74.3}, "vibrations": {"method": "Our sums over the same harmonic r²SCAN+rVV10 modes and Allen–Feldman diffusivities of our DFT code, with the cells pooled. A participation ratio is 1 where all atoms share a mode's energy equally.", "known_error": "They weren't checked against measurements. In four cells of various glasses, VASP's wavenumbers agreed within about 5 cm⁻¹ (root mean square). So small a cell describes the lowest band poorly, and overstates a localised mode's participation ratio.", "columns": ["per cent of the modes", "their mean diffusivity in mm²/s", "per cent of the conductivity at 300 K", "their mean participation ratio at Γ", "per cent of the infrared intensity at Γ, by the Born charges of every cell"], "by_wavenumber_per_cm": {"0 to 100": [10.2, 0.486, 25.9, 0.27, 0.7], "100 to 200": [18.4, 0.331, 30.8, 0.37, 4.5], "200 to 300": [16.7, 0.253, 19.9, 0.4, 9.4], "300 to 400": [12.2, 0.181, 9.4, 0.3, 9.3], "400 to 500": [10.2, 0.119, 4.4, 0.19, 10.2], "500 to 600": [9.0, 0.121, 3.3, 0.16, 14.5], "600 to 700": [4.9, 0.128, 1.6, 0.09, 12.5], "700 to 800": [7.0, 0.157, 2.1, 0.13, 19.5], "800 to 900": [6.8, 0.207, 2.2, 0.15, 14.3], "900 to 1000": [3.7, 0.111, 0.5, 0.07, 4.7], "1000 to 1100": [1.0, 0.009, 0.0, 0.03, 0.5]}}, "dielectric_response": {"method": "Perturbation theory in r²SCAN+rVV10 by our DFT code, on a shifted 2×2×2 mesh, with the ions' part from the harmonic modes at Γ. One soft mode can dominate that part in a cell, so these are medians over every cell.", "known_error": "These weren't themselves checked against measurements. In 356 oxide cells both constants were a median 2% above those of a method in VASP, whose static constant erred by about 25% against measured oxides. That one was 1.6 to 1.8 times too high for five of nine films with much La or Zr, and only 0.4 to 0.6 of the four highest measured constants, those of Nb₂O₅, SrTa₂O₆, LaLuO₃ and a bismuth borate.", "electronic_dielectric_constant": 3.36, "static_dielectric_constant": 9.94, "mean_born_charges_e": {"Ga": 3.08, "Ge": 3.48, "O": -1.86, "Sn": 4.06, "W": 5.12}}, "run_times": ["r²SCAN+rVV10 relaxation, perturbation theory with a field and Allen–Feldman sums in our DFT code, 6 runs (98 to 102 atoms): 547 to 666 s each on 16 vCPUs (AMD EPYC)."]}